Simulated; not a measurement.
{"property": "core-level binding energies and their shifts (XPS)", "surface": "α-cristobalite SiO₂(101) with 4.9 single silanols per nm²", "species": "What this step leaves on the surface.", "step": "Co-reactant's ligand exchange, on α-cristobalite SiO₂(101) with 4.9 single silanols per nm²: first Hf(NEtMe)₄ binds at O–H and loses NEtMe as HNEtMe; and in this step MeOH replaces the grafted group's NEtMe with OMe, releasing HNEtMe", "equation": "O–Hf(NEtMe)₃* + MeOH → O–Hf(NEtMe)₂(OMe)* + HNEtMe", "notation": "A star marks what is bound to the surface. The atoms before a grafted atom count the surface's hydrogens that its ligands have taken, and it may be bonded to more. NEtMe is ethylmethylamido.", "molecules": ["Hf(NEtMe)₄, tetrakis(ethylmethylamido)hafnium (TEMAH)", "MeOH, methanol", "HNEtMe, ethylmethylamine"], "structure_from": "r²SCAN+rVV10 in our DFT code relaxed it, after a search with a learned potential. Nothing here shows that the step occurs, and the product may have lower forms.", "series": ["Core levels after a step on α-cristobalite SiO₂(101) with 4.9 single silanols per nm²: first M(NEtMe)₄ binds at O–H and loses NEtMe as HNEtMe; and in this step MeOH replaces the grafted group's NEtMe with OMe, releasing HNEtMe, changing the central atom M", "Core levels after a step on α-cristobalite SiO₂(101) with 4.9 single silanols per nm²: first HfL₄ binds at O–H and loses L as HL; and in this step MeOH replaces the grafted group's L with OMe, releasing HL, changing the ligand L", "Core levels after a step on α-cristobalite SiO₂(101) with 4.9 single silanols per nm²: first Hf(NEtMe)₄ binds at O–H and loses NEtMe as HNEtMe; and in this step HY replaces the grafted group's NEtMe with Y, releasing HNEtMe, changing the molecule HY"], "slab": "The slab was cut from the bulk crystal, with two sheets of tetrahedra. Its lowest layers are held at the bulk's places, and their cut bonds are capped with H. Its top was annealed with the learned potential PET-MAD-S 1.6, and r²SCAN+rVV10 then chose among several forms. Here its cell has 65 O, 32 Si, 34 H, Hf, 7 C and 2 N in all, on 1.63 nm², which makes 0.61 of the added species per nm².", "definition": "A binding energy is the energy that takes one electron out of that atom's core shell, with the other electrons relaxed and the nuclei held, as in the main line of an X-ray photoelectron spectrum (XPS). It counts from the clean face's vacuum level, with the substrate's own lines held where they are on the clean face, as spectra are aligned in practice. A measured spectrum counts from the sample's Fermi level, and so lies several eV lower, so it's the distances between the lines here, the substrate's included, that compare with one. A shift is this line less the other, so that a positive one is a higher binding energy. Its initial-state part is the change in the depth of the shell's Kohn–Sham level without a hole, and its final-state part is the rest, which is negative where the hole is better screened. Satellites, multiplets and vibrations are left out.", "method": "Plane-wave PAW DFT in VASP 6.6.1, in r²SCAN, HSE06 and PBEsol, all on that one structure, with a cutoff of 450 eV, real-space projectors, Gaussian smearing of 0.05 eV, the Γ point, and the Coulomb kernel cut off across the vacuum. The PAW files are O, Si_GW, H, Hf_sv_GW, C and N_GW. Each energy is the difference of two self-consistent total energies, with and without the hole (ΔSCF). The hole is spherical and has no spin, and the rest of the core is frozen. The runs have no spin. The electron leaves the slab. Our own classical correction turns the thin slab, with a hole in every cell, into a thick solid with one hole. It treats the hole as a charge in a layered dielectric (after Komsa and Pasquarello, Phys. Rev. Lett. 110, 095505, 2013), whose permittivity is the slab's own answer to a field in r²SCAN. With a hole the bands' fillings are held, with few or no empty bands, so VASP's warnings of too few bands and of their order are expected. The energy is minimised until a step gains under 3 meV, or for at most 16 steps (twice, if those still gain over 30), in PBEsol from the ground state's orbitals, and then in each other functional from the last one's. That aims at the state which grows out of the ground state, though where the hole pulls an empty level down, electrons can drift into it. Charges are Bader's, from critic2, and count the hole's own. They're only a rough guide to a shift, since a hole makes its atom's basin swell, and the border between two atoms of one element moves easily. So a species' gain of Bader electrons overstates what the hole draws from the slab, most of all where its atom is bonded to the surface. A bond here is a distance within about 0.4 Å of the sum of two covalent radii.", "scale": "The calculation gives only differences, so each functional is made to match one measured line of each element, which no shift depends on: Hf 4f7/2 at 14.2 eV from the Fermi level in hafnium (as given by the X-Ray Data Booklet), with HSE06 made to match r²SCAN on HfCl4 gas instead; O 1s at 539.9 eV in H2O gas (as given by Ozaki et al., 2016); N 1s at 405.52 eV in NH3 gas (as given by Jana and Herbert, 2023); C 1s at 290.84 eV in CH4 gas (as given by Wang and Chong, 2025); Si 2p3/2 at 107.1 eV in SiH4 gas (our estimate from the 107.3 eV that Ozaki et al., 2016 give for Si 2p, which we take for the doublet's centre). ", "known_errors": "Our lab check was on OH, water and small molecules on oxides, half of them on TiO₂. r²SCAN missed 14 measured shifts between two lines of one element in one sample by 0.30 eV on average, or 11% of their mean size (HSE06 by 0.31 eV and PBEsol by 0.29 eV), and by 1.1 at most, and had the right sign in 14 of the 14 of 0.2 eV or more. It missed 4 distances between lines of unlike elements by 0.34 eV on average, or 0.16% (HSE06 by 0.26 eV and PBEsol by 0.53 eV), and by 0.5 at most. That met our own marks. It had no case like this one, with such a species on this sort of substrate, so these values' errors may be larger. A transition metal's own line in a compound is less sure: r²SCAN missed 6 measured shifts of Ti, Cr, Fe and Co between gases by 0.45 eV on average, or 18% (HSE06 by 0.30 eV). The scale of Hf is set in a metallic crystal, and carries over to other materials less well. On such scales r²SCAN's binding energies of gases were off from measurements by -0.1 to +0.1 eV for Sn, -1.2 to -0.3 eV for Ti, -1.1 to -0.3 eV for Cr, +0.3 to +0.4 eV for Fe and +0.2 to +0.9 eV for Co (at most 0.3%), and no other element was tested. A distance between such a line and another element's has that error too, and shifts between like compounds should be surer. On the molecules by which we chose the PAW files, r²SCAN's shifts differed on average from those of all-electron PySCF, whose whole core relaxes, by 0.04 eV for Hf (2%; 3 molecules; 0.25 eV in the final-state part alone), 0.03 eV for O (2%; 8 molecules; 0.05 eV in the final-state part alone), 0.04 eV for N (1%; 8 molecules; 0.02 eV in the final-state part alone), 0.05 eV for C (1%; 10 molecules; 0.03 eV in the final-state part alone) and 0.18 eV for Si (7%; 6 molecules; 0.11 eV in the final-state part alone). In tests on a few insulators and semiconductors, a line moved by 0.03 eV on average and 0.16 at most with the holes twice as far apart, at the same coverage (21 holes, in PBEsol); by 0.03 eV on average and 0.10 at most with a thicker slab (9 holes, in PBEsol); by 0.01 eV on average and 0.08 at most with a finer k-mesh (15 holes, in PBEsol); by 0.03 eV on average and 0.13 at most with a cutoff of 600 eV and exact projectors (9 holes, in r²SCAN). Between our thin slabs of one compound, the distance of the substrate's own lines from each other varies by up to about 0.4 eV (0.7 in SrTiO₃). No shift of a surface species from a free molecule was checked against measurements, and such a one also has the error of the face's vacuum level. The lines are for this coverage, and include the field of the species in the other cells. In three PBEsol tests outside metals, a quarter of the coverage moved a line by 0.14 to 0.37 eV, or 14 to 27% of the species' change to the vacuum level. A line also depends on its structure: bonds 0.02 Å shorter moved one molecule's Hf 4f by 0.22 eV.", "substrate": {"about": "Its own lines are of a hole on one atom near the clean slab's middle, which is only 4 Å under its outermost atoms, moved by their initial-state shifts to the mean of that element's atoms there.", "binding_energy_eV": {"Si 2p3/2": {"r²SCAN": 108.64, "HSE06": 108.69, "PBEsol": 108.4}, "O 1s": {"r²SCAN": 537.97, "HSE06": 537.95, "PBEsol": 537.94}}, "electronic_permittivity_in_the_slab's_middle_in_r²SCAN": 2.2, "change_of_the_vacuum_level_from_the_clean_face's_in_r²SCAN_eV": -0.32}, "lines": [{"line": "Hf 4f7/2", "atom": "Hf1", "which_is": "Hf in C7H19HfN2O, bonded to O and 2 N, and to 2 O of the surface", "atoms_like_it_with_itself": 1, "bond_lengths_ang": {"O": [1.99], "N": [2.02, 2.03], "surface O": [1.98, 2.56]}, "height_over_the_clean_face's_outermost_heavy_atom_ang": 1.4, "binding_energy_eV": {"r²SCAN": 21.06, "HSE06": 21.08, "PBEsol": 20.75}, "shifts": [{"from": "free Hf(NEtMe)4's Hf bonded to 4 N", "eV": {"r²SCAN": 0.93, "HSE06": 0.95, "PBEsol": 0.89}, "initial-state_part_in_r²SCAN_eV": 1.2, "final-state_part_in_r²SCAN_eV": -0.27}], "in_r²SCAN": {"bader_charge_without_and_with_the_hole_e": [2.47, 2.53], "species'_gain_of_bader_electrons_with_the_hole": 0.21, "correction_for_the_hole's_images_already_included_eV": 2.25}}, {"line": "O 1s", "atom": "O2", "which_is": "O in C7H19HfN2O, bonded to C and Hf", "atoms_like_it_with_itself": 1, "bond_lengths_ang": {"C": [1.41], "Hf": [1.99]}, "hydrogen_bonds": ["accepted from O, 1.65 Å from the H"], "height_over_the_clean_face's_outermost_heavy_atom_ang": 1.3, "binding_energy_eV": {"r²SCAN": 536.79, "HSE06": 536.78, "PBEsol": 536.89}, "shifts": [{"from": "the substrate's own line", "eV": {"r²SCAN": -1.18, "HSE06": -1.18, "PBEsol": -1.05}, "initial-state_part_in_r²SCAN_eV": -0.63, "final-state_part_in_r²SCAN_eV": -0.55}, {"from": "free MeOH's O bonded to H and C", "eV": {"r²SCAN": -2.31, "HSE06": -2.32, "PBEsol": -2.29}, "initial-state_part_in_r²SCAN_eV": 0.04, "final-state_part_in_r²SCAN_eV": -2.35}], "in_r²SCAN": {"bader_charge_without_and_with_the_hole_e": [-1.23, -0.71], "species'_gain_of_bader_electrons_with_the_hole": 0.13, "correction_for_the_hole's_images_already_included_eV": 2.2}}, {"line": "N 1s", "atom": "N3", "which_is": "N in C7H19HfN2O, bonded to 2 C and Hf", "atoms_like_it_with_itself": 2, "bond_lengths_ang": {"C": [1.45, 1.46], "Hf": [2.02]}, "height_over_the_clean_face's_outermost_heavy_atom_ang": 2.6, "binding_energy_eV": {"r²SCAN": 402.63, "HSE06": 402.67, "PBEsol": 402.8}, "shifts": [{"from": "free Hf(NEtMe)4's N bonded to 2 C and Hf", "eV": {"r²SCAN": -0.13, "HSE06": -0.14, "PBEsol": -0.14}, "initial-state_part_in_r²SCAN_eV": 0.31, "final-state_part_in_r²SCAN_eV": -0.44}], "in_r²SCAN": {"bader_charge_without_and_with_the_hole_e": [-1.3, -1.2], "species'_gain_of_bader_electrons_with_the_hole": 0.11, "range_of_the_like_atoms'_initial-state_shifts_from_this_one_eV": [0.0, 0.28], "correction_for_the_hole's_images_already_included_eV": 2.29}}, {"line": "C 1s", "atom": "C4", "which_is": "C in C7H19HfN2O, bonded to 3 H and O", "atoms_like_it_with_itself": 1, "bond_lengths_ang": {"H": [1.09, 1.09, 1.1], "O": [1.41]}, "height_over_the_clean_face's_outermost_heavy_atom_ang": 1.4, "binding_energy_eV": {"r²SCAN": 291.63, "HSE06": 291.66, "PBEsol": 291.54}, "shifts": [{"from": "free MeOH's C bonded to 3 H and O", "eV": {"r²SCAN": -0.87, "HSE06": -0.86, "PBEsol": -0.94}, "initial-state_part_in_r²SCAN_eV": 0.41, "final-state_part_in_r²SCAN_eV": -1.28}], "in_r²SCAN": {"bader_charge_without_and_with_the_hole_e": [0.52, -0.57], "species'_gain_of_bader_electrons_with_the_hole": 0.08, "correction_for_the_hole's_images_already_included_eV": 2.2}}, {"line": "C 1s", "atom": "C5", "which_is": "C in C7H19HfN2O, bonded to 2 H, N and C", "atoms_like_it_with_itself": 2, "bond_lengths_ang": {"H": [1.1, 1.1], "N": [1.46], "C": [1.53]}, "height_over_the_clean_face's_outermost_heavy_atom_ang": 2.1, "binding_energy_eV": {"r²SCAN": 290.53, "HSE06": 290.58, "PBEsol": 290.54}, "shifts": [{"from": "free Hf(NEtMe)4's C bonded to 2 H, N and C", "eV": {"r²SCAN": -0.28, "HSE06": -0.28, "PBEsol": -0.3}, "initial-state_part_in_r²SCAN_eV": 0.31, "final-state_part_in_r²SCAN_eV": -0.59}], "in_r²SCAN": {"bader_charge_without_and_with_the_hole_e": [0.46, -0.72], "species'_gain_of_bader_electrons_with_the_hole": 0.07, "range_of_the_like_atoms'_initial-state_shifts_from_this_one_eV": [0.0, 0.14], "correction_for_the_hole's_images_already_included_eV": 2.26}}, {"line": "C 1s", "atom": "C6", "which_is": "C in C7H19HfN2O, bonded to 3 H and N", "atoms_like_it_with_itself": 1, "bond_lengths_ang": {"H": [1.09, 1.1, 1.1], "N": [1.45]}, "height_over_the_clean_face's_outermost_heavy_atom_ang": 3.9, "binding_energy_eV": {"r²SCAN": 290.58, "HSE06": 290.6, "PBEsol": 290.55}, "shifts": [{"from": "free Hf(NEtMe)4's C bonded to 3 H and N (the mean of 4 such atoms, at 290.79 eV in r²SCAN, which lie from 290.73 to 290.92)", "eV": {"r²SCAN": -0.21, "HSE06": -0.22, "PBEsol": -0.21}, "initial-state_part_in_r²SCAN_eV": 0.13, "final-state_part_in_r²SCAN_eV": -0.34}], "in_r²SCAN": {"bader_charge_without_and_with_the_hole_e": [0.41, -0.74], "species'_gain_of_bader_electrons_with_the_hole": 0.09, "correction_for_the_hole's_images_already_included_eV": 2.39}}, {"line": "C 1s", "atom": "C7", "which_is": "C in C7H19HfN2O, bonded to 3 H and N", "atoms_like_it_with_itself": 1, "bond_lengths_ang": {"H": [1.1, 1.1, 1.1], "N": [1.45]}, "height_over_the_clean_face's_outermost_heavy_atom_ang": 3.1, "binding_energy_eV": {"r²SCAN": 291.1, "HSE06": 291.12, "PBEsol": 291.06}, "shifts": [{"from": "free Hf(NEtMe)4's C bonded to 3 H and N (the mean of 4 such atoms, at 290.79 eV in r²SCAN, which lie from 290.73 to 290.92)", "eV": {"r²SCAN": 0.31, "HSE06": 0.31, "PBEsol": 0.3}, "initial-state_part_in_r²SCAN_eV": 0.67, "final-state_part_in_r²SCAN_eV": -0.36}], "in_r²SCAN": {"bader_charge_without_and_with_the_hole_e": [0.34, -0.76], "species'_gain_of_bader_electrons_with_the_hole": 0.09, "correction_for_the_hole's_images_already_included_eV": 2.33}}, {"line": "C 1s", "atom": "C8", "which_is": "C in C7H19HfN2O, bonded to 3 H and C", "atoms_like_it_with_itself": 2, "bond_lengths_ang": {"H": [1.09, 1.09, 1.09], "C": [1.53]}, "height_over_the_clean_face's_outermost_heavy_atom_ang": 1.7, "binding_energy_eV": {"r²SCAN": 289.65, "HSE06": 289.66, "PBEsol": 289.64}, "shifts": [{"from": "free Hf(NEtMe)4's C bonded to 3 H and C", "eV": {"r²SCAN": -0.45, "HSE06": -0.45, "PBEsol": -0.46}, "initial-state_part_in_r²SCAN_eV": 0.16, "final-state_part_in_r²SCAN_eV": -0.61}], "in_r²SCAN": {"bader_charge_without_and_with_the_hole_e": [0.12, -1.07], "species'_gain_of_bader_electrons_with_the_hole": 0.05, "range_of_the_like_atoms'_initial-state_shifts_from_this_one_eV": [0.0, 0.25], "correction_for_the_hole's_images_already_included_eV": 2.24}}, {"line": "O 1s", "atom": "O9", "which_is": "surface O bonded to H and Si, and to Hf of the species", "atoms_like_it_with_itself": 1, "bond_lengths_ang": {"H": [0.97], "Si": [1.65], "species Hf": [2.56]}, "height_over_the_clean_face's_outermost_heavy_atom_ang": 0.0, "binding_energy_eV": {"r²SCAN": 538.87, "HSE06": 538.87, "PBEsol": 538.76}, "shifts": [{"from": "the substrate's own line", "eV": {"r²SCAN": 0.89, "HSE06": 0.92, "PBEsol": 0.81}, "initial-state_part_in_r²SCAN_eV": 0.75, "final-state_part_in_r²SCAN_eV": 0.14}], "in_r²SCAN": {"bader_charge_without_and_with_the_hole_e": [-1.48, -0.9], "correction_for_the_hole's_images_already_included_eV": 2.11}}, {"line": "O 1s", "atom": "O10", "which_is": "surface O bonded to Si, and to Hf of the species", "atoms_like_it_with_itself": 1, "bond_lengths_ang": {"Si": [1.59], "species Hf": [1.98]}, "height_over_the_clean_face's_outermost_heavy_atom_ang": -0.3, "binding_energy_eV": {"r²SCAN": 536.35, "HSE06": 536.34, "PBEsol": 536.38}, "shifts": [{"from": "the substrate's own line", "eV": {"r²SCAN": -1.62, "HSE06": -1.62, "PBEsol": -1.56}, "initial-state_part_in_r²SCAN_eV": -0.97, "final-state_part_in_r²SCAN_eV": -0.65}], "in_r²SCAN": {"bader_charge_without_and_with_the_hole_e": [-1.49, -0.84], "correction_for_the_hole's_images_already_included_eV": 2.11}}], "agreement_of_the_functionals": {"shifts_whose_sign_they_agree_on": 11, "shifts_whose_sign_they_disagree_on": 0, "their_mean_span": "0.05 eV, or 6% of the shifts' mean size"}, "clean_face's_top_atoms'_binding_energies_in_r²SCAN_eV": ["O bonded to H and Si, 0.3 Å deep: 538.52", "O bonded to 2 Si, 1.3 Å deep: 538.13", "O bonded to 2 Si, 1.9 Å deep: 538.04", "O bonded to 2 Si, 2.9 Å deep: 537.98"], "structure": {"about": "In Å, with z along the outward normal. The atoms with lines are numbered, and the rest of the species and the slab's nearest atoms follow.", "cell_ang": [[12.857, 0.0, 0.0], [-2.052, 12.692, 0.0], [0.0, 0.0, 23.0]], "atoms": ["Hf1 0.00 0.00 0.00", "O2 0.43 1.94 -0.03", "N3 -1.61 -0.04 1.22", "C4 1.55 2.80 -0.01", "C5 -2.80 0.64 0.72", "C6 -1.80 -0.67 2.50", "C7 2.31 -0.86 1.71", "C8 -3.92 -0.32 0.30", "O9 2.17 -0.02 -1.35", "O10 -0.95 -0.47 -1.67", "H -4.30 -0.89 1.15", "H -3.55 -1.02 -0.45", "H -4.76 0.24 -0.13", "H -2.52 1.24 -0.15", "H -3.18 1.35 1.47", "H -0.86 -1.09 2.86", "H -2.53 -1.50 2.46", "H -2.17 0.04 3.25", "C -0.19 -3.28 0.28", "C 0.94 -2.78 1.17", "N 1.15 -1.35 0.99", "H -0.35 -4.35 0.42", "H 0.05 -3.12 -0.77", "H -1.13 -2.77 0.51", "H 1.86 -3.32 0.93", "H 0.71 -2.99 2.22", "H 3.24 -1.33 1.37", "H 2.22 -1.04 2.79", "H 2.43 0.22 1.57", "H 2.48 2.23 0.09", "H 1.61 3.37 -0.94", "H 1.48 3.50 0.82", "H 2.50 -0.92 -1.17", "Si -1.25 -1.01 -3.14", "Si 2.53 0.67 -2.80", "H -0.79 2.77 -0.78", "H -3.80 2.81 -1.33", "O -1.51 3.23 -1.29", "O 1.23 1.54 -3.16", "O -0.41 -2.38 -3.38", "O -0.77 0.10 -4.23", "O 2.76 -0.49 -3.91", "O 3.82 1.63 -2.68", "O -2.79 -1.41 -3.41", "O 0.08 4.87 -2.68", "O 2.71 -3.47 -1.70", "H 3.62 -3.50 -1.37", "O -5.32 -1.56 -2.69", "O -1.60 -4.72 -2.71", "O -4.71 2.83 -1.66", "O 2.61 4.98 -3.36", "Si -0.54 -3.95 -3.67", "O 0.93 -4.56 -3.38", "O -4.14 0.78 -3.27", "Si -4.26 -0.78 -3.64", "Si -1.19 3.86 -2.73"]}, "run_times": ["the ground state of a slab in VASP, in PBEsol and then r²SCAN and then HSE06, with its answer to a field (141 atoms): 1,242 s on 16 vCPUs (AMD EPYC).", "a core hole of a slab in VASP, in PBEsol and then r²SCAN and then HSE06, 10 runs (141 atoms): 769 to 1,168 s each on 16 vCPUs (AMD EPYC, Intel Xeon)."]}